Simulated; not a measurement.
{"formula": "TlLuS2", "space_group": "P6_3/mmc", "property": "spin–orbit splittings at the band edges", "method": {"name": "r²SCAN with spin–orbit coupling", "program": "dft", "known_error": "In our tests on 11 semiconductors with no atom heavier than tellurium, r²SCAN's split-off energies were typically 5% under the measured ones (in Carrier and Wei, arXiv:cond-mat/0403409), while its gaps are usually too narrow, and its spin splittings have had only one test against measurement (Sakano et al., arXiv:1205.3005)."}, "notes": ["The bands, and so the gap, were made self-consistent with spin–orbit coupling, with no atom moved.", "The crystal has an inversion, which with time reversal keeps every level twofold, so no band's spins are split.", "The remaining notes are on the crystal's structure and ground state.", "The gap in r²SCAN+rVV10 is typically 20 to 30% too narrow, by our tests.", "With spin–orbit coupling a gap in r²SCAN+rVV10 is usually too narrow, so it needn't be nearer the real one than the gap without."], "structure": {"cell": {"a": 3.889, "c": 14.977}, "sites": [["Tl", "2c", "1/3", "2/3", 0.25], ["Lu", "2a", 0, 0, 0], ["S", "4f", "1/3", "2/3", 0.5981]], "relaxed_in": "r²SCAN+rVV10", "starting_structure": "a calculated one from the Alexandria database"}, "values": {"r²SCAN_gap_without_the_coupling_eV": 1.39, "r²SCAN_gap_with_the_coupling_eV": 1.16, "valence_top_at": "Γ", "conduction_bottom_at": "K", "valence_spin_splitting_meV": 0, "valence_spin_splitting_coefficient_α_eV_Å": 0, "conduction_spin_splitting_meV": 0, "conduction_spin_splitting_coefficient_α_eV_Å": 0}, "ground_state": {"method": "r²SCAN+rVV10", "program": "dft", "energy_above_hull_meV_per_atom": 0, "magnetic_order": "none"}, "notes_on_the_results": {"notes": ["Without the coupling, neither edge is a threefold level that lies clear of the other bands, so no split-off energy is given."]}, "run_times": {"this_property": ["r²SCAN single point, 2 runs (8 atoms): 10 s (72 k-points) and 12 s (300 k-points) on 4 vCPUs (Intel Xeon).", "r²SCAN single point with band energies, 3 runs (8 atoms, 72 k-points): from 10 s (bands at 21 k-points) to 16 s (bands at 57 k-points) on 4 vCPUs (Intel Xeon), summing to 40 s.", "r²SCAN+SOC single point with band energies (8 atoms, 72 k-points, with a search for the band edges over many further k-points): 5 s on 16 vCPUs (AMD EPYC).", "Together these used 5.5 vCPU-minutes."]}}